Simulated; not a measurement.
{"formula": "Ni4As", "space_group": "I4/m", "property": "plasma frequency and Fermi velocity", "method": {"name": "r²SCAN", "program": "The DFT code and BoltzTraP2 26.3.1", "known_error": "In our tests on 28 metals, its plasma frequencies missed the measured ones by 13% in the median and were mostly too high, most of all in the magnets Fe and FeSn, at 1.7 and 2.6 times the measured."}, "notes": ["BoltzTraP2 interpolated the bands from 537 irreducible k-points. The sums over the Fermi surface are at 300 K, without spin–orbit coupling. The plasma frequency is Drude's, unscreened. All electrons are taken to have one mean free path λ, which isn't calculated. Correlations that make electrons heavier are left out."], "structure": {"cell": {"a": 5.469, "c": 3.682}, "sites": [["Ni", "8h", 0.1944, 0.3927, 0], ["As", "2a", 0, 0, 0]], "relaxed_in": "r²SCAN", "starting_structure": "a calculated one from the Alexandria database"}, "values": {"plasma_frequency_eV": 4.72, "rms_fermi_velocity_1e5_m_per_s": 3.26, "resistivity_times_mean_free_path_1e-16_ohm_m2": 7.73, "lowest_plasma_frequency_eV": 4.61, "highest_plasma_frequency_eV": 4.77, "resistivity_times_mean_free_path_along_best_axis_1e-16_ohm_m2": 7.27, "resistivity_times_mean_free_path_along_worst_axis_1e-16_ohm_m2": 7.98}, "ground_state": {"method": "r²SCAN", "program": "dft", "energy_above_hull_meV_per_atom": 88, "magnetic_order": "none"}, "notes_on_the_results": {"notes": ["The plasma frequency is 4.77 eV in the ab plane and 4.61 along c, with a root mean square of 4.72. On their own k-mesh, these sums have 0.88 states per eV and atom at the Fermi level.", "The resistivity times λ is 7.98 × 10⁻¹⁶ Ω m² in the ab plane and 7.27 along c, with a harmonic mean of 7.73."]}, "run_times": {"this_property": ["r²SCAN single point with band energies, 3 runs (5 atoms, 768 k-points): from 15 s (bands at 181 k-points) to 18 s (bands at 320 k-points) on 4 vCPUs, summing to 51 s.", "BoltzTraP2, band interpolation and Boltzmann transport, 2 runs (5 atoms, 6 bands): 8 s (537 irreducible k-points) and 9 s (181 irreducible k-points) on 4 vCPUs (AMD EPYC).", "Together these used 4.5 vCPU-minutes."]}}